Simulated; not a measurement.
{"material": "amorphous Zr₀.₉Sc₀.₁O₁.₁₉N₀.₅₁ on GaN", "family": "amorphous insulators on GaN and silicon carbide", "design": {"channel": "GaN", "host": "Zr", "guest": "Sc", "share": 0.1, "nitrogen": 0.3}, "what": "one cell of amorphous Zr₀.₉Sc₀.₁O₁.₁₉N₀.₅₁", "formula": "Sc4Zr35N20O46", "method": "Quenched from the melt with the learned potential PET-MAD, which also gave the vibrations, and relaxed with its cell in r²SCAN (our DFT code). The gap with vibrations is from one snapshot, so its difference from the gap at rest is noisy. A gap is at Γ. It passes over one filled level for every 20 anions, and up to as many empty ones that are spread over fewer than ten atoms. The optical permittivity is from r²SCAN in VASP.", "check_against_measurements": {"summary": "Barriers for holes were compared with 18 photoemission values from three groups, mostly of simple oxides on GaN. A change of insulator within one group's values was 0.63 eV off, against 1.03 eV for predicting no change, but among the metal oxides alone it was hardly better than predicting no change. Barriers for electrons failed the same check (1.6 eV off, no better than no change), and oxynitrides, the interface's own dipole and the other properties are unchecked.", "properties": {"barrier for holes": {"bar": "missed, with an error in a change of 0.63 eV, where 0.5 was allowed and predicting no change gives 1.03", "least_change_taken_as_resolved": "0.65 eV"}}, "failed": {"barrier for electrons": "an error in a change of 1.63 eV, against a bar of 0.50 and 1.60 for predicting no change"}}, "known_limit": "Against 12 measured cases on GaN and SiC, ten of this method's conduction edges were within about 0.8 eV, as often high as low. MgO's was about 3 eV too low, and that of an oxide of Al and Ti 1.5 eV too high. So a change in the barrier for electrons between insulators was no better than predicting none.", "caveats": ["By our own rule, a cell is partly crystallised if its cations' strongest Bragg peak is over half a perfect crystal's. Glassy ones have 0.15 to 0.4 of it, and some lie between.", "The hybrid's gaps of these glasses can miss those of real films by about 2 eV either way. Silica's is 9.9 eV against a measured 8.9 (Afanas'ev and Stesmans, 2000), and MgO's barriers on GaN are 2.3 eV for holes and 0.1 for electrons, against a measured 1.2 and 2.8 (Supardan and colleagues, 2019)."], "quench_ps": 13.8, "partly_crystallised": false, "density_g_cm3": 5.117, "optical_permittivity_zz": 5.447, "gap_ev": {"r2scan": 3.217, "hse06": 4.049, "dielectric_dependent_pbe0": 4.263, "dielectric_dependent_pbe0_with_vibrations": 3.937}, "cations": {"Sc": {"anions_around": 6.0, "median_bond_angstrom": 2.17}, "Zr": {"anions_around": 6.143, "median_bond_angstrom": 2.153}}, "largest_force_left_ev_angstrom": 0.056, "structure_from_learned_potential": {"lattice_angstrom": [[11.273, 0.0, 0.0], [0.0, 11.273, 0.0], [0.0, 0.0, 11.273]], "sites_fractional": [["O", 0.2475, 0.7708, 0.0935], ["O", 0.3008, 0.3269, 0.1147], ["O", 0.0172, 0.9225, 0.9949], ["O", 0.4871, 0.3252, 0.3004], ["O", 0.0744, 0.2905, 0.6927], ["O", 0.658, 0.3521, 0.1299], ["Zr", 0.8515, 0.1195, 0.8255], ["Zr", 0.3052, 0.3918, 0.2855], ["Zr", 0.3303, 0.3427, 0.9365], ["Zr", 0.1903, 0.5795, 0.812], ["Zr", 0.1687, 0.1327, 0.6944], ["Zr", 0.6935, 0.8805, 0.786], ["Zr", 0.5378, 0.9341, 0.2799], ["N", 0.3957, 0.541, 0.2423], ["O", 0.6662, 0.4215, 0.372], ["O", 0.3628, 0.7934, 0.56], ["Zr", 0.3514, 0.9022, 0.0233], ["N", 0.8645, 0.708, 0.0427], ["O", 0.8643, 0.3733, 0.2258], ["Zr", 0.8026, 0.7248, 0.361], ["O", 0.1618, 0.4151, 0.8764], ["O", 0.325, 0.5418, 0.963], ["Zr", 0.6271, 0.0884, 0.027], ["Sc", 0.3783, 0.1642, 0.161], ["O", 0.0252, 0.0412, 0.7751], ["O", 0.6338, 0.8027, 0.3875], ["N", 0.4777, 0.4041, 0.847], ["O", 0.1134, 0.8133, 0.2639], ["O", 0.018, 0.0529, 0.1833], ["Zr", 0.4205, 0.0862, 0.817], ["Zr", 0.8411, 0.6311, 0.8732], ["Zr", 0.6426, 0.3423, 0.7999], ["O", 0.2388, 0.6731, 0.4259], ["Zr", 0.135, 0.3702, 0.5324], ["O", 0.3253, 0.0458, 0.6541], ["O", 0.6794, 0.9189, 0.1403], ["N", 0.7169, 0.6265, 0.2213], ["O", 0.6689, 0.7394, 0.9017], ["Zr", 0.3428, 0.8238, 0.755], ["O", 0.2219, 0.2182, 0.5411], ["O", 0.068, 0.5902, 0.1464], ["N", 0.7704, 0.9913, 0.9325], ["Zr", 0.1713, 0.8254, 0.5039], ["Zr", 0.5354, 0.8351, 0.5483], ["O", 0.3606, 0.9689, 0.2966], ["O", 0.4837, 0.8023, 0.1507], ["N", 0.1765, 0.9947, 0.4489], ["Sc", 0.5809, 0.4897, 0.2124], ["N", 0.9744, 0.2073, 0.9509], ["N", 0.686, 0.5308, 0.8032], ["Sc", 0.8357, 0.2891, 0.0633], ["N", 0.0921, 0.6993, 0.9052], ["O", 0.4681, 0.2172, 0.5299], ["Zr", 0.881, 0.5471, 0.1476], ["N", 0.8836, 0.7722, 0.7558], ["O", 0.7527, 0.0311, 0.6835], ["O", 0.7022, 0.1955, 0.4411], ["N", 0.8201, 0.5864, 0.5275], ["N", 0.5503, 0.1035, 0.2036], ["N", 0.3605, 0.6279, 0.7367], ["Zr", 0.659, 0.2361, 0.2701], ["N", 0.5153, 0.9156, 0.7208], ["N", 0.9229, 0.5824, 0.3233], ["O", 0.5155, 0.5728, 0.5272], ["O", 0.1643, 0.528, 0.6236], ["O", 0.9684, 0.3482, 0.4881], ["Zr", 0.5006, 0.5845, 0.8663], ["Zr", 0.3351, 0.5955, 0.558], ["Zr", 0.8482, 0.4377, 0.4048], ["Zr", 0.9864, 0.3623, 0.835], ["N", 0.251, 0.0456, 0.0982], ["O", 0.8673, 0.8534, 0.2584], ["Zr", 0.095, 0.6296, 0.3227], ["Zr", 0.3778, 0.6458, 0.1037], ["O", 0.4132, 0.7579, 0.916], ["Zr", 0.3425, 0.0896, 0.4592], ["O", 0.6633, 0.7525, 0.6435], ["Zr", 0.1258, 0.0807, 0.9709], ["O", 0.4532, 0.1929, 0.9816], ["N", 0.5255, 0.9984, 0.4671], ["O", 0.78, 0.1361, 0.1524], ["Zr", 0.1635, 0.9855, 0.2633], ["Zr", 0.0417, 0.8517, 0.8075], ["O", 0.2905, 0.1971, 0.3176], ["Zr", 0.6688, 0.7435, 0.0853], ["N", 0.1512, 0.7855, 0.6803], ["O", 0.8828, 0.4535, 0.9802], ["O", 0.5604, 0.1756, 0.7447], ["O", 0.5493, 0.5928, 0.0502], ["O", 0.0123, 0.7392, 0.4687], ["O", 0.1482, 0.4523, 0.3557], ["Zr", 0.6734, 0.5698, 0.6237], ["O", 0.3383, 0.4244, 0.482], ["O", 0.6375, 0.3809, 0.6174], ["O", 0.7128, 0.225, 0.9347], ["Zr", 0.0614, 0.7532, 0.0678], ["Zr", 0.8678, 0.9726, 0.1205], ["Sc", 0.9651, 0.6554, 0.6231], ["N", 0.2512, 0.1856, 0.8481], ["N", 0.2534, 0.9421, 0.8726], ["O", 0.833, 0.2904, 0.7589], ["Zr", 0.5178, 0.3782, 0.4798], ["O", 0.5049, 0.9794, 0.9519], ["O", 0.9683, 0.5362, 0.7655], ["Zr", 0.6193, 0.1149, 0.5747]]}, "structure_after_r2scan": {"lattice_angstrom": [[10.79, 0.102, -0.021], [0.102, 11.504, -0.046], [-0.021, -0.046, 11.475]], "sites_fractional": [["O", 0.2318, 0.8032, 0.1118], ["O", 0.301, 0.3226, 0.1132], ["O", 0.0172, 0.9264, 0.9933], ["O", 0.4893, 0.3488, 0.2953], ["O", 0.0759, 0.2905, 0.6937], ["O", 0.666, 0.355, 0.133], ["Zr", 0.8445, 0.1189, 0.8243], ["Zr", 0.2973, 0.3818, 0.2811], ["Zr", 0.3314, 0.3351, 0.9387], ["Zr", 0.1895, 0.5719, 0.8261], ["Zr", 0.1625, 0.1351, 0.6864], ["Zr", 0.6849, 0.8766, 0.7928], ["Zr", 0.549, 0.9381, 0.2792], ["N", 0.328, 0.5617, 0.2499], ["O", 0.6809, 0.4137, 0.3725], ["O", 0.3521, 0.7777, 0.5428], ["Zr", 0.3588, 0.9061, 0.0177], ["N", 0.859, 0.6938, 0.0349], ["O", 0.8858, 0.3805, 0.2196], ["Zr", 0.8337, 0.7381, 0.3641], ["O", 0.1589, 0.4095, 0.8869], ["O", 0.3173, 0.5445, 0.9694], ["Zr", 0.6269, 0.0956, 0.0243], ["Sc", 0.373, 0.1586, 0.1608], ["O", 0.0221, 0.0406, 0.7717], ["O", 0.6502, 0.8117, 0.3861], ["N", 0.4788, 0.4074, 0.8614], ["O", 0.1558, 0.7889, 0.3198], ["O", 0.0234, 0.0422, 0.1997], ["Zr", 0.4211, 0.081, 0.8062], ["Zr", 0.8407, 0.627, 0.868], ["Zr", 0.6404, 0.3427, 0.7923], ["O", 0.1544, 0.6345, 0.491], ["Zr", 0.14, 0.373, 0.5385], ["O", 0.3271, 0.0569, 0.6458], ["O", 0.6922, 0.9159, 0.1493], ["N", 0.7247, 0.6205, 0.2202], ["O", 0.6559, 0.736, 0.9071], ["Zr", 0.335, 0.8173, 0.7563], ["O", 0.21, 0.214, 0.5318], ["O", 0.0851, 0.5981, 0.134], ["N", 0.7708, 0.9935, 0.9311], ["Zr", 0.1484, 0.8303, 0.4983], ["Zr", 0.5305, 0.8322, 0.5431], ["O", 0.3661, 0.9838, 0.2895], ["O", 0.4822, 0.8098, 0.1539], ["N", 0.177, 0.9914, 0.4383], ["Sc", 0.5913, 0.4901, 0.2121], ["N", 0.976, 0.207, 0.945], ["N", 0.6843, 0.5313, 0.7981], ["Sc", 0.8437, 0.2937, 0.0614], ["N", 0.0895, 0.7057, 0.9033], ["O", 0.475, 0.2194, 0.5156], ["Zr", 0.8942, 0.5469, 0.1466], ["N", 0.872, 0.77, 0.7574], ["O", 0.7475, 0.023, 0.6866], ["O", 0.7158, 0.179, 0.4308], ["N", 0.8218, 0.5957, 0.5171], ["N", 0.555, 0.1082, 0.2028], ["N", 0.3703, 0.6295, 0.7423], ["Zr", 0.6687, 0.2356, 0.2695], ["N", 0.501, 0.9067, 0.7175], ["N", 0.9478, 0.5959, 0.3179], ["O", 0.5132, 0.5709, 0.5189], ["O", 0.1968, 0.4947, 0.6588], ["O", 0.9602, 0.3684, 0.5093], ["Zr", 0.5023, 0.5869, 0.8768], ["Zr", 0.3272, 0.5927, 0.5705], ["Zr", 0.8652, 0.4525, 0.3969], ["Zr", 0.9835, 0.3618, 0.832], ["N", 0.2519, 0.0448, 0.0906], ["O", 0.9102, 0.8335, 0.223], ["Zr", 0.139, 0.6087, 0.3128], ["Zr", 0.3533, 0.655, 0.1054], ["O", 0.3957, 0.7537, 0.9263], ["Zr", 0.3388, 0.092, 0.4536], ["O", 0.6536, 0.7488, 0.645], ["Zr", 0.1327, 0.0817, 0.9573], ["O", 0.4558, 0.1849, 0.9801], ["N", 0.5255, 0.9955, 0.4681], ["O", 0.787, 0.1428, 0.1478], ["Zr", 0.1754, 0.9574, 0.2573], ["Zr", 0.0319, 0.8543, 0.8065], ["O", 0.2979, 0.2038, 0.3167], ["Zr", 0.6706, 0.7387, 0.0933], ["N", 0.144, 0.7897, 0.6805], ["O", 0.8854, 0.4508, 0.977], ["O", 0.5603, 0.1773, 0.7352], ["O", 0.5363, 0.5973, 0.0665], ["O", 0.9586, 0.7967, 0.489], ["O", 0.1343, 0.4275, 0.3534], ["Zr", 0.6725, 0.5726, 0.619], ["O", 0.3329, 0.4263, 0.4792], ["O", 0.6325, 0.3869, 0.6165], ["O", 0.7112, 0.2279, 0.9337], ["Zr", 0.0451, 0.7552, 0.0622], ["Zr", 0.8768, 0.979, 0.1194], ["Sc", 0.9657, 0.6663, 0.6158], ["N", 0.2532, 0.1824, 0.8415], ["N", 0.2553, 0.9451, 0.8673], ["O", 0.829, 0.287, 0.7551], ["Zr", 0.519, 0.3811, 0.4762], ["O", 0.5163, 0.9752, 0.9402], ["O", 0.9774, 0.538, 0.7628], ["Zr", 0.6264, 0.1123, 0.5652]]}, "run_times": ["r²SCAN and HSE06 on the channel's crystal in our DFT code (4 atoms): 11 s on 16 vCPUs (Intel Xeon).", "melt, quench and vibrations of the glass with PET-MAD, 6 runs (105 atoms): 1,073 to 1,722 s each on 4 vCPUs (AMD EPYC, Intel Xeon).", "r²SCAN relaxation of the glass in our DFT code, 6 runs (105 atoms): 240 to 597 s each on 16 vCPUs (Intel Xeon).", "levels of the glass in our DFT code, once with HSE06 and twice with dielectric-dependent PBE0, 6 runs (105 atoms): 336 to 486 s each on 16 vCPUs (Intel Xeon).", "melt and quench of the insulator on the channel with PET-MAD, 10 runs (284 atoms): 805 to 1,243 s each on 16 vCPUs (AMD EPYC, Intel Xeon).", "r²SCAN relaxation of the stack in our DFT code, 10 runs (374 atoms): 379 to 1,194 s each on 16 vCPUs (Intel Xeon)."]}